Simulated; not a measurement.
{"formula": "C10H18BF3NO3PS", "space_group": "P-1", "property": "Bader charges", "method": {"name": "r²SCAN+rVV10, with Bader's analysis of the density", "program": "our DFT code", "known_error": "In our tests on over 100 crystals, our DFT code's and VASP's mean charges of an element differed by 0.01 e in the median, and by about 0.3 e at most, in perchlorates, where our DFT code's match a calculation with all the electrons."}, "notes": ["Sites are numbered by element in the order of the structure's list, and are given only where an element's atoms differ by 0.05 e or more.", "A Bader charge is not an oxidation state: in a salt it's usually smaller, and in an alloy it also counts how the atoms share the space.", "Our own script averages the atoms' charges, and gives any maximum of the density on a bond between two like atoms of a non-metal or metalloid to those atoms.", "The remaining notes are on the crystal's structure and ground state.", "In a crystal of molecules, the gap in r²SCAN+rVV10 was typically 35 to 45% narrower than by G₀W₀ in our tests."], "values": {"mean_charges_e": {"C": -0.06, "H": 0.07, "B": 1.85, "P": 1.72, "O": -1.4, "N": -1.58, "S": 3.52, "F": -0.68}, "charges_of_unlike_sites_e": {"C1": 1.77, "C2": -0.02, "C3": 0.44, "C4": -0.06, "C5": 0.33, "C6": -0.79, "C7": -0.75, "C8": -0.01, "C9": -0.73, "C10": -0.74, "H1": 0.06, "H2": 0.13, "H3": 0.1, "H4": 0.06, "H5": 0.12, "H6": 0.03, "H7": 0.07, "H8": 0.02, "H9": 0.03, "H10": 0.07, "H11": 0.09, "H12": 0.03, "H13": 0.07, "H14": 0.11, "H15": 0.09, "H16": 0.01, "H17": 0.09, "H18": 0.08}, "mean_basin_volumes_Å3": {"C": 10.7, "H": 6.2, "B": 4.5, "P": 11.0, "O": 17.8, "N": 13.0, "S": 4.8, "F": 15.3}}, "structure": {"cell": {"a": 8.01, "b": 8.661, "c": 11.388, "alpha": 107.71, "beta": 105.78, "gamma": 90.49}, "sites": [["C", "2i", 0.016, 0.3346, 0.1163], ["C", "2i", 0.1334, 0.8806, 0.3678], ["C", "2i", 0.1384, 0.047, 0.4152], ["C", "2i", 0.2217, 0.7917, 0.4463], ["C", "2i", 0.2155, 0.3096, 0.5756], ["C", "2i", 0.3186, 0.8697, 0.572], ["C", "2i", 0.3098, 0.2399, 0.9047], ["C", "2i", 0.3415, 0.3963, 0.5329], ["C", "2i", 0.4086, 0.6591, 0.1718], ["C", "2i", 0.4235, 0.9781, 0.1384], ["H", "2i", 0.0565, 0.8194, 0.2694], ["H", "2i", 0.0668, 0.1165, 0.3568], ["H", "2i", 0.0827, 0.3307, 0.5323], ["H", "2i", 0.2088, 0.6594, 0.4062], ["H", "2i", 0.2189, 0.141, 0.8971], ["H", "2i", 0.2396, 0.3566, 0.6796], ["H", "2i", 0.2403, 0.3378, 0.8783], ["H", "2i", 0.3113, 0.3542, 0.4281], ["H", "2i", 0.328, 0.5265, 0.5643], ["H", "2i", 0.3182, 0.6914, 0.2294], ["H", "2i", 0.3365, 0.6162, 0.0698], ["H", "2i", 0.3835, 0.7955, 0.6287], ["H", "2i", 0.332, 0.0189, 0.1944], ["H", "2i", 0.3511, 0.9211, 0.0375], ["H", "2i", 0.3954, 0.2886, 1.0031], ["H", "2i", 0.4762, 0.3764, 0.5735], ["H", "2i", 0.4844, 0.5634, 0.1962], ["H", "2i", 0.4903, 0.9177, 0.8519], ["B", "2i", 0.3224, 0.0507, 0.6234], ["P", "2i", 0.4469, 0.1653, 0.8019], ["O", "2i", 0.0445, 0.6132, 0.6641], ["O", "2i", 0.1548, 0.8772, 0.8297], ["O", "2i", 0.2925, 0.6331, 0.8526], ["N", "2i", 0.2273, 0.1324, 0.5383], ["S", "2i", 0.1363, 0.701, 0.7968], ["F", "2i", 0.0427, 0.7481, 0.0099], ["F", "2i", 0.037, 0.4937, 0.1293], ["F", "2i", 0.1735, 0.2888, 0.1622]], "relaxed_in": "r²SCAN+rVV10", "starting_structure": "a measured one from the Crystallography Open Database"}, "ground_state": {"method": "r²SCAN+rVV10", "program": "our DFT code", "energy_above_hull_meV_per_atom": 293, "magnetic_order": "none"}, "notes_on_the_results": {"notes": ["The basins leave out 2% of the cell, where the density is under 0.001 electrons per bohr³.", "The remaining notes are on the crystal's structure and ground state.", "Its volume ends 6% smaller than in the measured structure from which it began. The calculation leaves out thermal and zero-point expansion."]}, "run_times": {"this_property": ["Our DFT code, r²SCAN+rVV10 single point with Bader charges (76 atoms, 72 k-points): 75 s on 16 vCPUs (AMD EPYC)."]}}